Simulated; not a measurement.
{"formula": "Sc4SiSe2S", "space_group": "P2/m", "property": "band gap", "method": {"name": "HSE06, without phonons or spin–orbit coupling", "program": "dft", "known_error": "In our tests HSE06 closed several narrow gaps, of up to 0.3 eV, and an optical one of 0.75 eV. A zero can also be false where the real crystal has a lower symmetry."}, "notes": ["The calculation keeps the crystal's symmetry, so it could miss a gap that needs orbitals or charges to order, or atoms to pair."], "structure": {"cell": {"a": 6.604, "b": 3.803, "c": 6.686, "beta": 109.2}, "sites": [["Sc", "2m", 0.2534, 0, 0.7715], ["Sc", "2n", 0.2416, 0.5, 0.2325], ["Si", "1a", 0, 0, 0], ["Se", "1f", 0, 0.5, 0.5], ["Se", "1g", 0.5, 0, 0.5], ["S", "1e", 0.5, 0.5, 0]], "relaxed_in": "r²SCAN", "starting_structure": "a calculated one from the Alexandria database"}, "values": {"band_gap_eV": 0.0}, "ground_state": {"method": "r²SCAN", "program": "dft", "energy_above_hull_meV_per_atom": 13, "band_gap_eV": 0.0, "magnetic_order": "none"}, "run_times": {"this_property": ["HSE06 single point with band energies (8 atoms, 96 k-points, bands at 5 k-points): 21 s on 16 vCPUs (AMD EPYC)."]}}